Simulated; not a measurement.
{"material": "amorphous Al₄₀Si₃₀Y₃₀ oxynitride with 12% N", "nominal_atomic_percent": {"Al": 15.65, "N": 7.31, "O": 53.58, "Si": 11.73, "Y": 11.73}, "how_its_cells_were_made": "The learned potential PET-MAD-S 1.6 cooled 6 melts of about 100 atoms (starting temperature 3700 to 4200 K) at 81 to 93 K/ps, with its pressure corrected to DFT's, to 45% of their starting temperature, and then to 300 K in a few ps. VASP, in r²SCAN+rVV10 without spin, then relaxed each glass's atoms and volume at 0 K. Springs kept the hot anions from pairing. So fast a quench leaves more disorder than a real glass has, and the composition may really crystallise or unmix.", "cell": "Number 1 of 6. One cell's values scatter about the glass's.", "atoms_in_the_cell": {"Al": 15, "N": 7, "O": 54, "Si": 12, "Y": 12}, "structure": {"method": "A learned potential's quench, last relaxed in r²SCAN+rVV10 by our DFT code.", "cubic_cell_side_angstrom": 10.76, "positions_angstrom": {"Al": [[7.32, 8.89, 5.34], [4.11, 10.45, 1.09], [3.99, 6.17, 4.14], [5.01, 6.6, 8.85], [9.34, 6.43, 4.03], [7.47, 0.19, 1.29], [4.65, 8.15, 6.58], [5.98, 8.23, 0.38], [3.56, 7.46, 1.85], [7.3, 8.03, 2.5], [6.97, 8.87, 8.4], [0.42, 10.02, 3.3], [8.36, 0.18, 9.22], [2.59, 0.92, 3.5], [5.64, 1.33, 2.63]], "N": [[4.27, 0.06, 3.01], [9.32, 1.9, 4.83], [6.35, 8.9, 3.79], [8.96, 1.49, 8.12], [7.41, 1.04, 2.93], [6.44, 8.31, 6.82], [4.25, 8.69, 0.61]], "O": [[1.62, 10.65, 2.2], [5.21, 3.0, 2.84], [3.9, 5.82, 10.0], [5.72, 5.35, 7.88], [10.43, 2.8, 1.24], [10.25, 8.44, 10.57], [4.81, 3.45, 10.69], [8.61, 4.9, 4.61], [5.79, 5.3, 3.87], [4.6, 6.69, 5.68], [3.82, 8.1, 3.48], [7.28, 9.21, 1.1], [8.84, 7.25, 2.54], [7.37, 4.81, 9.93], [2.66, 10.42, 7.3], [0.05, 10.6, 6.97], [8.51, 0.82, 0.06], [2.41, 2.36, 2.58], [0.98, 0.59, 4.49], [1.96, 7.47, 1.25], [7.94, 4.44, 7.2], [3.3, 0.62, 10.62], [0.63, 1.23, 9.31], [0.87, 8.76, 8.46], [7.8, 10.61, 5.46], [6.51, 2.79, 8.54], [10.13, 4.24, 8.91], [10.6, 5.33, 2.78], [3.9, 7.79, 8.14], [4.3, 9.67, 5.5], [8.25, 7.44, 5.06], [9.48, 10.26, 3.35], [10.61, 6.47, 5.33], [4.97, 0.93, 7.2], [6.3, 7.66, 9.52], [8.79, 9.21, 8.6], [6.26, 6.93, 1.53], [0.58, 8.28, 3.57], [1.56, 8.48, 5.94], [1.16, 5.18, 7.39], [3.31, 3.45, 8.61], [0.8, 3.39, 4.71], [6.04, 3.17, 5.43], [2.2, 6.27, 4.4], [5.72, 0.71, 0.9], [7.81, 3.71, 1.47], [3.23, 1.41, 5.27], [6.65, 10.52, 8.99], [9.93, 6.79, 8.32], [2.24, 3.9, 0.34], [1.02, 6.18, 9.99], [0.54, 2.26, 6.78], [3.67, 4.24, 4.67], [3.79, 5.76, 2.33]], "Si": [[6.9, 4.37, 8.48], [0.21, 1.9, 5.13], [1.28, 9.58, 7.09], [10.09, 8.27, 9.01], [5.2, 3.8, 4.25], [3.46, 4.18, 10.09], [1.1, 7.35, 4.82], [8.5, 0.55, 4.11], [4.77, 9.39, 3.83], [0.26, 5.55, 8.74], [10.6, 1.21, 7.94], [3.8, 0.32, 6.31]], "Y": [[2.45, 7.88, 9.94], [6.8, 5.92, 5.81], [1.46, 1.7, 0.59], [1.94, 4.41, 2.71], [7.19, 1.77, 6.67], [9.96, 4.47, 6.33], [9.24, 3.45, 2.96], [6.0, 4.75, 1.3], [2.55, 3.66, 6.56], [10.67, 6.98, 1.32], [4.96, 1.51, 9.47], [8.96, 3.06, 10.41]]}}, "density": {"method": "The volume that VASP's r²SCAN+rVV10 gave after the learned potential's quench.", "known_error": "It was 4% from the measured density (root mean square) in 45 oxide glasses and dense films.", "g_per_cm3": 3.69}, "thermal_conductivity": {"method": "Calculated by the harmonic theory of Allen and Feldman, in r²SCAN+rVV10 without spin, by our plane-wave PAW DFT code. That relaxed the cell's atoms again at its volume, to 0.003 eV/Å, and found its force constants by perturbation theory, at 500 eV and Γ. They were interpolated to 4×4×4 wavevectors, with the long-ranged forces of the Born charges. A mode's diffusivity sums its couplings to the others by the heat flux, and we gave that sum's delta function a Gaussian's standard deviation of 1.4 meV, which is four spacings of the lower half of the modes. The modes have Bose–Einstein statistics, and the structure is frozen at every temperature. Anharmonicity, the long free paths of sound waves, any electrons' heat and a film's interfaces are left out.", "known_error": "It usually reads low, and it failed its check on films. For about 55 bulk oxide glasses at room temperature, it gave a median 0.8 of the measured value, and 0.65 to 1.1 for eight in ten. About a quarter of those were measured as diffusivities, which we multiplied by our own heat capacities. For 19 oxide and nitride films the median was 0.8 too, but that range was 0.5 to 1.6, and it predicted the changes between one laboratory's films no better than assuming none. In–Zn and In–Ga–Zn oxides read 0.45 to 0.75, and no oxide of Hf or Zr could be checked. Other temperatures are nearly unchecked, and the cold values can be much lower still, as Si₃N₄'s was at 100 K.", "at_300_k_w_per_m_k": 0.929, "along_x_y_and_z_at_300_k_w_per_m_k": [0.977, 0.859, 0.951], "by_temperature_w_per_m_k": {"100 K": 0.461, "150 K": 0.646, "200 K": 0.773, "250 K": 0.863, "300 K": 0.929, "400 K": 1.01, "500 K": 1.06, "600 K": 1.1}}, "dielectric_response": {"method": "Perturbation theory in r²SCAN+rVV10 by our DFT code, on a shifted 2×2×2 mesh, with the ions' part from the harmonic modes at Γ. One soft mode can dominate that part in a cell.", "known_error": "These weren't themselves checked against measurements. In 356 oxide cells both constants were a median 2% above those of a method in VASP, whose static constant erred by about 25% against measured oxides. That one was 1.6 to 1.8 times too high for five of nine films with much La or Zr, and only 0.4 to 0.6 of the four highest measured constants, those of Nb₂O₅, SrTa₂O₆, LaLuO₃ and a bismuth borate.", "electronic_dielectric_constant": 3.18, "static_dielectric_constant": 11.2, "mean_born_charges_e": {"Al": 2.67, "N": -2.25, "O": -1.98, "Si": 3.2, "Y": 3.7}}, "run_times": ["r²SCAN+rVV10 relaxation, perturbation theory with a field and Allen–Feldman sums in our DFT code (100 atoms): 478 s on 16 vCPUs (AMD EPYC)."]}